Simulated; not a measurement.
{"formula": "NiSi64", "space_group": "P-43m", "property": "dielectric response", "method": {"name": "r²SCAN perturbation theory, at 0 K", "program": "dft", "known_error": "In our tests against measurements, in r²SCAN, electronic permittivities over 5, in transition metals' compounds, were typically 16% too high (12 crystals)."}, "notes": ["But for a few atoms, the crystal's cell is nearly 32 copies of a smaller one. The smaller cell's bands and phonon branches are folded into this one's zone, so a gap may be direct, or a state or mode lie at Γ, only by that folding.", "In our tests on crystals that have gaps under 1.5 eV and no Pb or Bi, the electronic permittivity was up to 40% off.", "The indices and the reflectance, at normal incidence, hold well below the gap and above the vibrations, and the polarisability is by Clausius and Mossotti's relation.", "Tensors have x along a and y in the plane of a and b, and a Born tensor is that of the atom at its site's listed position, with a row for each direction of the field. An element's sites are numbered in the structure's order.", "The listed frequencies are harmonic, at Γ and transverse, with each degenerate set given once, and a negative one is imaginary. Stability away from Γ wasn't calculated.", "The remaining notes are on the crystal's structure and ground state.", "In an intermetallic compound, boride, carbide or silicide of a transition metal, the gap in r²SCAN can be too wide as well as too narrow."], "caution": "Some of these results are doubtful; see the notes after them.", "structure": {"cell": {"a": 10.888}, "sites": [["Ni", "1a", 0, 0, 0], ["Si", "4e", 0.1268, 0.1268, 0.1268], ["Si", "4e", 0.2513, 0.2513, 0.2513], ["Si", "4e", 0.625, 0.625, 0.625], ["Si", "4e", 0.7499, 0.7499, 0.7499], ["Si", "6f", 0.2493, 0, 0], ["Si", "6g", 0.2501, 0.5, 0.5], ["Si", "12h", 0.2496, 0.5, 0], ["Si", "12i", 0.125, 0.125, 0.6256], ["Si", "12i", 0.3753, 0.3753, 0.1247]], "relaxed_in": "r²SCAN", "starting_structure": "a calculated one from the Open Quantum Materials Database"}, "values": {"static_permittivity": null, "electronic_permittivity": 12.5, "ionic_permittivity": null, "refractive_index": 3.53, "principal_refractive_indices": [3.531, 3.531, 3.531], "birefringence": 0.0, "reflectance_below_the_gap": 0.312, "electronic_polarisability_Å3_per_formula_unit": 244, "static_permittivity_tensor": null, "electronic_permittivity_tensor": [[12.5, 0, 0], [0, 12.5, 0], [0, 0, 12.5]], "born_charges_e": [{"site": "Ni", "mean": -0.27}, {"site": "Si1", "mean": -0.1, "tensor": [[-0.1, 0.04, 0.04], [0.04, -0.1, 0.04], [0.04, 0.04, -0.1]]}, {"site": "Si2", "mean": 0.27, "tensor": [[0.27, 0.15, 0.15], [0.15, 0.27, 0.15], [0.15, 0.15, 0.27]]}, {"site": "Si3", "mean": 0.02}, {"site": "Si4", "mean": -0.01}, {"site": "Si5", "mean": -0.05, "tensor": [[0.34, 0, 0], [0, -0.24, -0.23], [0, -0.23, -0.24]]}, {"site": "Si6", "mean": 0.01, "tensor": [[0.08, 0, 0], [0, -0.02, -0.06], [0, -0.06, -0.02]]}, {"site": "Si7", "mean": -0.04, "tensor": [[-0.04, 0, 0], [0, 0, 0.07], [0, 0.02, -0.07]]}, {"site": "Si8", "mean": 0.06, "tensor": [[0.07, -0.07, -0.03], [-0.07, 0.07, -0.03], [-0.15, -0.15, 0.04]]}, {"site": "Si9", "mean": -0.05, "tensor": [[-0.03, -0.01, -0.05], [-0.01, -0.03, -0.05], [0, 0, -0.09]]}], "infrared_active_frequencies_cm-1": [-39, 120, 129, 136, 149, 162, 202, 205, 216, 244, 285, 289, 352, 359, 378, 409, 413, 418, 425, 459, 464, 472, 477, 480, 488, 490, 493, 495, 515], "permittivity_that_each_adds": null, "other_optical_frequencies_cm-1": [107, 116, 133, 133, 138, 143, 144, 144, 154, 200, 204, 206, 210, 211, 212, 213, 243, 251, 283, 287, 291, 352, 356, 356, 382, 410, 413, 421, 422, 423, 424, 438, 462, 464, 467, 471, 471, 473, 475, 475, 476, 478, 487, 487, 491, 492, 494, 496, 500], "highest_polar_longitudinal_frequency_cm-1": 515}, "ground_state": {"method": "r²SCAN", "program": "dft", "energy_above_hull_meV_per_atom": 30, "magnetic_order": "none"}, "notes_on_the_results": {"notes": ["The least direct gap is only 0.56 eV in r²SCAN, whose gaps are usually too narrow, so the electronic permittivity and the figures that grow with it may be too large. In our tests r²SCAN's ε∞ was 7% above measurement in GaAs, but 29% in Cu₂O, whose band edge has d states.", "The static permittivity is too unsure to count as a result. A vibration at Γ is imaginary, at 39i cm⁻¹, so in r²SCAN the crystal would distort, unless zero-point motion or heat holds it. The ions' response holds only at a minimum. Moving the atoms along the vibration at 39i cm⁻¹ would lower the space group to R3m or Cmm2, or further, depending on how its components are combined. From the electrons and the real vibrations alone, the static permittivity would be 12.5.", "The lowest optical vibration's kinetic energy is 81% Ni and 19% Si, and the highest one's 100% Si."]}, "run_times": {"this_property": ["r²SCAN DFPT Γ-point phonons, permittivity and Born charges with their ground state (65 atoms, 32 k-points, further k-points of its own for the field's response): 4.1 min on 16 vCPUs (AMD EPYC).", "r²SCAN DFPT Γ-point phonons with their ground state (65 atoms, 128 k-points): 18 min on 16 vCPUs (Intel Xeon).", "Together these used 5.8 vCPU-hours."]}}